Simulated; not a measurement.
{"formula": "NaB15", "space_group": "Imma", "property": "relaxed structure and ground state", "method": {"name": "PBEsol", "program": "dft", "in_general": "The crystal is relaxed with density functional theory in a plane-wave PAW code, using PBEsol, a GGA functional, with spin. DFT starts from a learned potential's guess (PET-MAD or PET-OMat) where that lies near the starting structure, and from the starting structure too where the guess goes far. A few collinear magnetic orders are tried wherever a moment survives, and the relaxation keeps the starting symmetry unless such an order lowers it. All this is at 0 K, for perfectly ordered crystals, without zero-point energy, spin–orbit coupling, a Hubbard U or long-range dispersion forces."}, "values": {"volume_Å3_per_atom": 7.8, "density_g_per_cm3": 2.46, "formation_energy_eV_per_atom": -0.04, "band_gap_eV": 0.0, "magnetic_order": "none"}, "structure": {"cell": {"a": 5.815, "b": 10.262, "c": 8.363}, "sites": [["Na", "4e", 0, 0.25, 0.1605], ["B", "4e", 0, 0.25, 0.7499], ["B", "8h", 0, 0.1, 0.6544], ["B", "8h", 0, 0.1462, 0.8919], ["B", "8h", 0, 0.1649, 0.4549], ["B", "16j", 0.1608, 0.0489, 0.3348], ["B", "16j", 0.2481, 0.0809, 0.5373]], "relaxed_in": "PBEsol", "starting_structure": "a calculated one from the Materials Project", "before_relaxation": {"space_group": "Imma", "cell": {"a": 5.837, "b": 10.263, "c": 8.427}, "sites": [["Na", "4e", 0, 0.25, 0.1617], ["B", "4e", 0, 0.25, 0.7557], ["B", "8h", 0, 0.1026, 0.6514], ["B", "8h", 0, 0.1452, 0.8965], ["B", "8h", 0, 0.1648, 0.4522], ["B", "16j", 0.1605, 0.0471, 0.3343], ["B", "16j", 0.2473, 0.0815, 0.5357]]}}, "notes_on_the_results": {"notes": ["Relaxed NaB₁₅: space group Imma, 32 atoms in the primitive cell, 7.80 Å³ per atom, 2.46 g/cm³", "Neighbours: Na has 16 B at 2.49 to 2.86 Å [4 more B at 3.19 Å]. B1 has 4 B (2 at 1.60 and 2 at 1.73 Å). B2 has 7 B (6 at 1.73 to 1.80 and 1 at 2.04 Å). B3 has 4 B (1 at 1.60, 2 at 1.72 and 1 at 2.04 Å) and 1 Na at 2.49 Å. B4 has 6 B (1 at 1.75, 1 at 1.80 and 4 at 1.82 Å) and 1 Na at 2.61 Å. B5 has 6 B at 1.76 to 1.87 Å and 2 Na at 2.69 and 2.86 Å. B6 has 6 B at 1.72 to 1.82 Å and 1 Na at 2.81 Å. The shortest Na–Na distance is 3.27 Å.", "Formation energy: −0.040 eV per atom, from bcc Na (space group Im-3m) and α-rhombohedral B (space group R-3m).", "Magnetism: no moments survive from a start with parallel spins.", "Band gap (PBEsol): none, as the valence and conduction bands overlap, by at least 0.10 eV. The density of states at the Fermi level, averaged over about 0.1 eV, is under 0.02 per eV per atom."]}, "run_times": {"this_calculation": ["The learned potential PET-MAD, first guess at the structure, which DFT may not use (32 atoms): 14 s on 4 vCPUs (Intel Xeon).", "PBEsol single point, 2 runs (32 atoms): 13 s (45 k-points, spin-polarised) and 17 s (144 k-points, light settings) on 4 vCPUs (Intel Xeon).", "PBEsol single point, 2 runs (32 atoms): 6 s (144 k-points, spin-polarised, light settings) and 9 s (360 k-points) on 16 vCPUs (Intel Xeon).", "PBEsol relaxation, 2 runs (32 atoms): 8 s (192 k-points, 3 steps) and 9 s (75 k-points, 9 steps) on 16 vCPUs (Intel Xeon).", "PBEsol single point with band energies, 4 runs (32 atoms, 192 k-points): from 5 s (bands at 23 k-points) to 28 s (bands at 519 k-points) on 16 vCPUs, summing to 47 s.", "Together these used 24 vCPU-minutes."]}}